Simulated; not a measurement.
{"film": "amorphous LaAlO₃", "guest": "Ba", "method": "Plane-wave PAW DFT in our DFT code, at Γ, in fixed periodic cells with one added atom of the guest. Many starts were proposed by a learned potential, and r²SCAN found every structure here, with a cutoff of 330 eV, coarse grids and a held total spin. Energies are single points at those structures, with a free spin and the program's search for lower electronic states, in r²SCAN, r²SCAN+rVV10 and PBEsol at 570 eV, and in HSE06 and DD-PBE0 at 510 eV. (The cutoffs are smooth, and the program's warnings quote their upper ends, 10% higher.) Another method may prefer another site, spin or path than r²SCAN's. DD-PBE0 is PBE0 with 1/ε∞ of exact exchange, here 0.29. A full shell with a wide gap was tested for a magnetic state only in r²SCAN. There is no spin–orbit coupling, and no thermal or zero-point term. A cell's highest filled and lowest empty Kohn–Sham levels are given where they lie at the guest, shifted for its images, which can put them outside the gap.", "cells": "The film is modelled by 6 periodic cells, with no surface, which were chosen from 8 for a low energy and a wide gap. First the learned potential PET-MAD-S 1.6 quenched them from the melt at a median rate of about 60 K/ps, with springs to keep hot anions from pairing. r²SCAN, in an earlier build of our DFT code, then aged each by keeping whichever of over 100 local disturbances lowered it, and r²SCAN+rVV10 relaxed it to zero stress. This record uses 2 of them.", "check_against_measurements": "We found no measured energy of solution or charge level to check these against. Ten ions' bonds in silica, two silicate glasses and As₂Se₃ were a mean of 3.7% from those in X-ray absorption, and mostly too long, which missed our mark of 3%. The measured ions have compensating charges nearby, which these lack, and six are in a glass of another composition.", "known_errors": "Cells scatter by a median 0.14 eV, and in 10 trials another seed's first search moved the stablest energy by a mean of 0.15 eV (each about 6% of a typical one), and at worst by 0.65 eV. In cells four times as large, 9 energies at charge +1 moved by a mean of 0.02 eV (about 1%), 16 at +2 by 0.10 eV (2%), and 10 at higher charges by 0.25 eV (5%), and at worst by 0.53 eV. About a tenth of charged sites have a potential that is centred away from the guest, and can be further off. VASP's r²SCAN, at the same structures, differed from 21 energies of solution by a mean of 0.04 eV (1.5%). A search twice as hard found a site over 0.1 eV lower for 16 of 81 charges, and ended that much higher for 3. Real films have rarer and deeper sites, and other defects, than a few small cells do, and their density may differ.", "film_alone": {"atoms_in_a_cell": {"Al": 21, "La": 21, "O": 63}, "density_g_per_cm3": 4.99, "r²SCAN_permittivity_at_Γ_as_a_median_of_three_cells": {"static": 16.14, "optical": 3.48}, "gap_at_Γ_eV": {"r²SCAN": 4.15, "r²SCAN+rVV10": 4.06, "PBEsol": 3.61, "HSE06": 5.2, "DD-PBE0": 6.3}}, "definitions": "An energy of solution is that of moving one atom from its own crystal (bcc Ba, relaxed in each semilocal method on a dense mesh), or from the vacuum, to the lowest site found in a cell. Any electrons go to or from the middle of that method's gap. A real contact sets another Fermi level, and each eV higher adds the charge × 1 eV, so a negative energy needn't mean that the metal dissolves. A charge is the whole cell's, and needn't be the guest's oxidation state. Its images are corrected by Kumagai and Oba's scheme. Charges from 0 to +2 were tried. A learned potential relaxed over 100 starts in a cell, in its voids and its bonds, and at each charge r²SCAN relaxed the lowest few and some others. In cell 1 r²SCAN also started from low sites found there for Ca. In cell 2 r²SCAN also started from low sites found there for Ca. The guest replaces no atom, so a slow reaction with the film could end lower. A charge has values only if r²SCAN leaves no loose electron, hole or spin in the film in at least half of the cells, though the film's own bonds may take up or give a pair of electrons. A level under 0 or over the gap lies in a band. Two of the film's atoms count as bonded up to 0.33 Å over their covalent radii's sum, unless both are Si, Ge, B or P and they share two or more N, O or C neighbours. A bond is listed as broken or made only if their distance also changes by over 0.5 Å, and a metal's contacts with metals, Si or Ge aren't listed.", "stablest_charge_at_mid-gap": {"r²SCAN": "+2", "r²SCAN+rVV10": "+2", "PBEsol": "+2", "HSE06": "+2", "DD-PBE0": "+2"}, "its_mean_energy_of_solution_eV": {"from_its_crystal": {"r²SCAN": -2.96, "r²SCAN+rVV10": -3.39, "PBEsol": -3.12}, "from_the_free_atom": {"r²SCAN": -4.97, "r²SCAN+rVV10": -5.58, "PBEsol": -5.24, "HSE06": -4.81, "DD-PBE0": -5.04}}, "references'_moments_μB": {"an_atom_of_its_crystal": {"r²SCAN": 0.0, "r²SCAN+rVV10": 0.1, "PBEsol": 0.0}}, "methods_agree_on": {"the_sign_from_its_crystal": true, "the_sign_from_the_free_atom": true}, "by_charge": {"+2": {"mean_from_its_crystal_eV": {"r²SCAN": -2.96, "r²SCAN+rVV10": -3.39, "PBEsol": -3.12}, "mean_from_the_free_atom_eV": {"r²SCAN": -4.97, "r²SCAN+rVV10": -5.58, "PBEsol": -5.24, "HSE06": -4.81, "DD-PBE0": -5.04}, "r²SCAN_lowest_sites": {"cell 1": {"from_its_crystal_eV": -2.62, "charge_correction_in_that_eV": 0.43, "film's_bonds_changed": {"broken": {"Al–O": 2, "La–O": 12}, "made": {"Al–O": 1, "La–O": 15}}, "neighbours_Å": "O 2.43, O 2.58, O 2.71, O 2.72, O 2.95, O 2.96, O 3.11, O 3.21, O 3.36", "guest's_Bader_charge_e": 1.54, "cell's_moment_μB": 0, "atoms_within_3.6_Å_of_the_guest_xyz": "O -0.90 -1.87 -1.27; O -0.07 -0.60 2.51; O -1.30 1.03 -2.15; O -1.24 1.98 1.38; O 1.58 -2.35 0.84; O 0.66 2.64 -1.17; O -3.11 -0.05 0.01; Al 1.41 -1.54 2.39; O 1.65 0.87 -2.60; Al 0.15 1.85 -2.68; O 2.85 1.76 0.15; La 0.86 2.39 2.20; O 2.63 -0.27 2.13; La 0.53 -1.51 -3.21"}, "cell 2": {"from_its_crystal_eV": -3.3, "charge_correction_in_that_eV": 0.45, "film's_bonds_changed": {"broken": {"Al–O": 4, "La–O": 17}, "made": {"Al–O": 5, "La–O": 16}}, "neighbours_Å": "O 2.46, O 2.62, O 2.63, O 2.93, O 2.97, O 2.97, O 3.15", "guest's_Bader_charge_e": 1.6, "cell's_moment_μB": 0, "atoms_within_3.6_Å_of_the_guest_xyz": "O -0.98 -2.25 0.10; O 2.54 0.14 0.64; O -0.94 1.79 -1.68; O -0.51 -0.80 2.77; O -2.73 0.48 1.06; O 1.49 0.81 -2.44; O 1.16 1.71 2.38; Al 0.57 2.25 -2.41; Al 0.25 0.66 3.40; Al -2.25 1.88 1.95; Al 2.72 1.59 1.66; O -1.56 3.12 0.87"}}}}, "charges_with_no_value": {"0": "In r²SCAN an electron lies in the film, away from the guest, in most or all of the cells.", "+1": "In r²SCAN an electron lies in the film, away from the guest, in most or all of the cells."}, "run_times": ["the guest's starting places, by geometry alone, 2 runs: 6 to 10 s each on 4 vCPUs (AMD EPYC 9755).", "relaxations with a learned potential, and not DFT, 12 runs (106 atoms): 3 to 24 s each on one shared H100.", "relaxations at each charge, in r²SCAN at the searches' cutoff, in our DFT code, 2 runs (106 atoms): 53 to 57 s each on one H100.", "relaxations at each charge, in r²SCAN at the searches' cutoff, in our DFT code, 6 runs (106 atoms): 92 to 362 s each on 4 vCPUs (AMD EPYC 9755).", "relaxations of the film with the guest taken out, in r²SCAN at the searches' cutoff, in our DFT code, 3 runs (105 atoms): 273 to 317 s each on 4 vCPUs (AMD EPYC 9755).", "single points in r²SCAN, with the search for lower states, in our DFT code, 3 runs (105 atoms): 153 to 205 s each on 8 vCPUs (AMD EPYC 9755).", "single points in r²SCAN, then r²SCAN+rVV10, then PBEsol, with the search for lower states, in our DFT code, 6 runs (105 to 106 atoms): 85 to 400 s each on 8 vCPUs (AMD EPYC, AMD EPYC 9755, Intel Xeon).", "single points in HSE06, then DD-PBE0, with the search for lower states, in our DFT code, 2 runs (105 atoms): 16 to 19 s each on one H200.", "single points in HSE06, then DD-PBE0, with the search for lower states, in our DFT code, 4 runs (106 atoms): 22 to 51 s each on one H100.", "the free atom in r²SCAN, in our DFT code (1 atoms): 441 s on 8 vCPUs (AMD EPYC).", "the free atom in r²SCAN+rVV10, in our DFT code (1 atoms): 303 s on 8 vCPUs (AMD EPYC).", "the free atom in PBEsol, in our DFT code (1 atoms): 15 s on 8 vCPUs (AMD EPYC).", "the free atom in HSE06, in our DFT code (1 atoms): 33 s on 8 vCPUs (AMD EPYC).", "the free atom in DD-PBE0, in our DFT code (1 atoms): 74 s on 8 vCPUs (AMD EPYC 9755).", "the guest's own crystal, relaxed in r²SCAN, in our DFT code (1 atoms): 53 s on 8 vCPUs (AMD EPYC).", "the guest's own crystal, relaxed in r²SCAN+rVV10, in our DFT code (1 atoms): 241 s on 8 vCPUs (AMD EPYC).", "the guest's own crystal, relaxed in PBEsol, in our DFT code (1 atoms): 17 s on 8 vCPUs (AMD EPYC)."]}